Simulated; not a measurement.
{"formula": "Ta4FeSi", "space_group": "P4/mcc", "property": "electric field gradients and quadrupole couplings", "method": {"name": "r²SCAN", "program": "dft", "known_error": "In our tests on 74 crystals, none a known magnet or with a U, 83 quadrupole couplings lay typically 10% from the measured ones, but small ones can be far off, and in four salts with nearly degenerate d orbitals Fe's Mössbauer splittings were mostly 1.6 to 3 times too large."}, "notes": ["The gradients are for atoms at rest. Vzz is the tensor's principal value of largest size. A coupling is the size of eQVzz/h, for the isotope's tabulated quadrupole moment Q (Stone, IAEA, INDC(NDS)-0833, 2021).", "Spin–orbit coupling is left out, which can move the gradients at and beside Ta. In our tests it moved some heavy elements' by next to nothing, and Bi's in Bi₂Se₃ by over half.", "The gradients are those of the magnetic state, whose order, uneven filling of the orbitals or slight distortion can give a site a gradient or an asymmetry that the structure's symmetry forbids. Where it makes a site's atoms differ, the largest is given. An NQR line leaves out the hyperfine field of that order, which would split it.", "The remaining notes are on the crystal's structure and ground state.", "r²SCAN puts the magnetic metals Cr, Fe and Co too low in energy beside many of their compounds, so one that has been made can seem unstable, most of all where that element is among its competing phases.", "r²SCAN can give a metal moments that are too large, or that the real one lacks, and can choose the wrong order."], "caution": "Some of these results are doubtful; see the notes after them.", "structure": {"cell": {"a": 6.223, "c": 4.95}, "sites": [["Ta", "8m", 0.154, 0.333, 0], ["Fe", "2a", 0, 0, 0.25], ["Si", "2c", 0.5, 0.5, 0.25]], "relaxed_in": "r²SCAN", "starting_structure": "a calculated one, made by putting other elements into a structure from the Materials Project or the Crystallography Open Database and relaxing it with the learned potential PET-OMat"}, "values": {"sites": {"Ta": {"Vzz_1e21_V_per_m2": 12.1, "asymmetry": 0.25, "Vzz_axis": "at right angles to c", "isotope": "181Ta", "quadrupole_coupling_size_MHz": 926, "highest_NQR_line_MHz": 197}, "Fe": {"Vzz_1e21_V_per_m2": 2.04, "asymmetry": 0.0}, "Si": {"Vzz_1e21_V_per_m2": 3.48, "asymmetry": 0.0}}}, "ground_state": {"method": "r²SCAN", "program": "dft", "energy_above_hull_meV_per_atom": 43, "magnetic_order": "antiferromagnetic"}, "notes_on_the_results": {"notes": ["By Löwdin's projections, Ta's d orbitals hold 4.10 electrons, and dxy + dx²−y² − (dxz + dyz)/2 − dz² is +0.04, with z along the axis of Vzz. These counts move charge from anions to cations, so they compare only between sites with like neighbours, and to about 0.03 electron. A positive imbalance makes Vzz more positive, but uneven p orbitals, which aren't counted, often outweigh it.", "At Fe and Si, a coarser mesh of k-points may change the gradient by up to a quarter, or by 0.04 × 10²¹ V/m² where it is small."]}, "run_times": {"this_property": ["r²SCAN single point with electric field gradients, 2 runs (24 atoms, spin-polarised): 43 s (250 k-points) and 71 s (450 k-points) on 16 vCPUs (AMD EPYC).", "r²SCAN single point (24 atoms, 224 k-points, spin-polarised): 48 s on 16 vCPUs (AMD EPYC).", "Together these used 43 vCPU-minutes."]}}